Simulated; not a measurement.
{"film": "amorphous In–Zn oxide (In:Zn = 1:1)", "defect": "an oxygen vacancy", "method": "Plane-wave PAW DFT in VASP 6.6.1, with the potentials In_d, Ga_d_GW, Zn, O and H, at 450 eV, in a periodic amorphous cell of about 72 metal atoms, made self-consistent at the one k-point (¼, ¼, ¼). Each run begins with a rough one in PBEsol, which in a charged cell gives a BRMIX warning, as it starts from neutral atoms. Every run is a single point at a structure that r²SCAN relaxed in our DFT code, in a cell that a learned potential had quenched. A defect's structure is a minimum from a search about one site. It needn't be the lowest there, nor its charge the stable one. The cell has one defect for about 100 O, and a uniform background cancels any charge. Its O are matched to the perfect film's by the least movement, which also names any vacant site, and a distance from the defect is from the nearest of that site and its H. The O K edge is the absorption of X-rays by one O's 1s electron, in the dipole approximation, as the mean of three polarisations. The cell is made self-consistent, without spin, with a whole 1s electron or half of one taken from that O and from the cell, in the meta-GGA r²SCAN or LAK. With that density held, the empty levels are found at four special k-points. A line's energy is its level, plus the cost in total energy of the whole hole in the same functional, plus one constant for each method, which puts crystalline ZnO's highest peak at 537.6 eV, the median of seven published spectra, which span 1.1 eV. Lines are Gaussians, 1 eV wide at half height, and there are no vibrations or excitations of a second electron. Everything is for 528 to 548 eV. The edge is where the cross-section first reaches 0.25 Mb, the mean energy is weighted by it, and a peak is a maximum that stands out by 3% of the highest. An initial-state shift is the depth of r²SCAN's 1s level with no hole, less the mean in the perfect cell. For that, the levels of the half of the atoms that lie furthest from the defect are aligned with the perfect cell's. The O is the hydroxyl's, or at a vacancy the one within 4 Å whose level the vacancy changes most, up or down. It's compared with the O at the same site of the perfect film. A film's spectrum would be the mean over all its O. The initial-state shifts aren't corrected for the charged defect's periodic images or background. In, Ga and Zn count as bonded to O within 2.65, 2.35 and 2.5 Å, and to H within 2.45, 2.2 and 2.25, and H to O within 1.3.", "film's_making": "The film is modelled by 7 cubic, periodic and stoichiometric cells of 162 atoms, with no surface and no hydrogen of their own. A learned potential cooled each from a melt, at 10 K/ps from 1,900 to 700 K, at no pressure. 5 more of this film's cells were dropped for beginning to crystallise. r²SCAN relaxed the cells to zero pressure, though a cube keeps a shear stress of about 1 GPa, and aged them: it put a vacancy (neutral, and +2) or a proton at each O, or a hydride beside each metal atom, relaxed, undid that and relaxed again, and kept any form that was over 0.04 eV lower with no O–O or metal–metal bond. A wider search can still find lower ones. A sputtered or ALD film isn't made so, and its structure may differ.", "known_errors": "At three sites in r²SCAN with a whole hole, a 3×3×3 mesh in place of the four k-points changed the cross-section by 1% on average, and moved the edge and peaks by at most 0.1 eV, though a faint peak can come or go. No larger cell was tried, and no second code has repeated a spectrum.", "lab_check": "Six measured peaks of crystalline β-Ga₂O₃, In₂O₃ and Mg(OH)₂ were compared with our nearest ones. On the scale that we had fixed beforehand, from the highest peaks of ZnO and MgO, r²SCAN's with a whole hole were 1.0 eV off on average, or 30% of the peaks' spacing, which misses our bar of 15%. That matched different peaks of MgO, so after seeing the spectra we set the scale here on ZnO alone. On it the miss is 0.5 eV (15%) with a whole hole in either functional, which is no fresh test. Half a hole does as well on the oxides, but gives no separate first peak in the hydroxide. The heights weren't checked, and we found no measured spectrum of a film like these or of a defect.", "series": "O K edges: oxygen vacancies in amorphous In–Zn oxide (In:Zn = 1:1)", "cell": {"name": "cell 5, site 97", "atoms_with_no_defect": "In36 Zn36 O90", "side_Å": 12.79, "film's_density_g/cm³": 6.32}, "charge": "+2", "metals_about_the_vacant_site_in_the_perfect_film": "In2Zn2", "atoms_within_4_Å_of_the_defect_or_described_below,_by_their_numbers_in_this_cell,_xyz_in_Å": "the vacant site: 0.00 0.00 0.00; Zn 47: -1.20 0.19 -1.70; In 11: -0.57 1.62 1.60; O 127: -1.94 1.32 -0.09; Zn 44: 1.38 1.60 -1.40; O 130: 1.15 2.28 0.38; O 121: -2.12 -1.87 -0.01; O 148: 2.33 -0.03 -1.73; O 122: 2.63 -0.33 1.23; O 81: 1.22 -2.65 -0.68; O 88: -0.56 -1.45 -2.60; In 18: 1.63 -2.11 1.43; O 133: -0.25 1.72 -2.51; O 134: -1.56 0.09 2.66; O 84: 0.95 1.41 3.13; In 21: -0.80 -3.20 -1.35; In 23: -2.09 -2.03 2.16; In 19: -3.67 -0.20 -0.11; In 0: 2.67 1.72 1.86; In 28: 1.63 -1.83 -2.79; O 160: -0.05 -3.18 1.94; O 140: -3.11 -0.13 -2.27", "about_this_form": ["The film doesn't go back once this defect is undone, so its changes include a lasting rearrangement."], "O": "atom 127", "is": "the most changed O within 4 Å", "neighbours_(and_how_many_O_each_metal_has)": "Zn at 2.10 Å (4 O), In at 2.19 Å (5 O), Zn at 2.21 Å (5 O), In at 2.30 Å (6 O)", "from_the_defect_Å": 2.35, "in_the_perfect_film": "Zn at 1.92 Å (4 O), In at 2.10 Å (5 O), In at 2.11 Å (6 O)", "moved_from_there_Å": 0.93, "initial-state_shift_in_r²SCAN_eV": 0.53, "of_which_the_change_from_the_perfect_film_eV": 0.88, "absorption_in_the_perfect_film": {"cross-section_in_Mb_at_every_0.5_eV_from_528_eV": {"r²SCAN, whole hole": "0.00 0.00 0.00 0.00 0.01 0.06 0.18 0.32 0.50 0.70 0.76 0.68 0.63 0.64 0.63 0.61 0.64 0.71 0.78 0.85 0.84 0.76 0.71 0.68 0.67 0.68 0.61 0.49 0.38 0.32 0.30 0.28 0.27 0.29 0.29 0.27 0.27 0.28 0.30 0.31 0.32", "r²SCAN, half a hole": "0.00 0.00 0.00 0.02 0.06 0.15 0.25 0.38 0.56 0.72 0.76 0.69 0.66 0.66 0.66 0.65 0.70 0.79 0.92 1.01 0.94 0.86 0.83 0.84 0.93 0.97 0.84 0.62 0.47 0.41 0.37 0.34 0.35 0.35 0.32 0.31 0.31 0.33 0.34 0.35 0.35", "LAK, whole hole": "0.00 0.00 0.00 0.00 0.02 0.07 0.18 0.32 0.51 0.69 0.74 0.67 0.62 0.62 0.61 0.58 0.62 0.69 0.75 0.82 0.82 0.74 0.68 0.64 0.64 0.66 0.60 0.50 0.39 0.33 0.30 0.27 0.26 0.28 0.28 0.27 0.26 0.27 0.29 0.31 0.32"}, "peaks_in_eV_(and_Mb)": {"r²SCAN, whole hole": "532.9 (0.76), 537.7 (0.86), 544.8 (0.30)", "r²SCAN, half a hole": "532.8 (0.77), 537.5 (1.01), 540.4 (0.98)", "LAK, whole hole": "532.9 (0.74), 537.7 (0.84)"}, "edge_eV": {"r²SCAN, whole hole": 531.26, "r²SCAN, half a hole": 531.01, "LAK, whole hole": 531.26}, "mean_energy_eV": {"r²SCAN, whole hole": 538.27, "r²SCAN, half a hole": 538.42, "LAK, whole hole": 538.26}}, "absorption_with_the_defect": {"cross-section_in_Mb_at_every_0.5_eV_from_528_eV": {"r²SCAN, whole hole": "0.00 0.00 0.00 0.00 0.01 0.05 0.19 0.50 0.90 1.17 1.23 1.01 0.67 0.51 0.49 0.50 0.50 0.53 0.56 0.60 0.62 0.62 0.65 0.65 0.59 0.52 0.50 0.50 0.46 0.41 0.39 0.37 0.35 0.31 0.28 0.27 0.27 0.28 0.27 0.28 0.28", "r²SCAN, half a hole": "0.00 0.00 0.00 0.01 0.04 0.13 0.31 0.59 0.94 1.23 1.37 1.19 0.84 0.66 0.63 0.62 0.62 0.64 0.70 0.73 0.73 0.76 0.80 0.77 0.68 0.66 0.67 0.63 0.56 0.52 0.51 0.48 0.41 0.34 0.31 0.31 0.31 0.31 0.31 0.31 0.30", "LAK, whole hole": "0.00 0.00 0.00 0.00 0.02 0.06 0.23 0.56 0.94 1.15 1.17 0.94 0.62 0.50 0.48 0.48 0.48 0.51 0.54 0.58 0.59 0.60 0.63 0.63 0.57 0.50 0.47 0.48 0.46 0.42 0.39 0.37 0.35 0.32 0.28 0.27 0.27 0.27 0.27 0.27 0.27"}, "peaks_in_eV_(and_Mb)": {"r²SCAN, whole hole": "532.9 (1.24), 539.3 (0.65)", "r²SCAN, half a hole": "533.0 (1.37), 539.1 (0.80)", "LAK, whole hole": "532.8 (1.18), 539.3 (0.63)"}, "edge_eV": {"r²SCAN, whole hole": 531.13, "r²SCAN, half a hole": 530.85, "LAK, whole hole": 531.03}, "mean_energy_eV": {"r²SCAN, whole hole": 537.85, "r²SCAN, half a hole": 537.84, "LAK, whole hole": 537.82}}, "change_from_the_perfect_film_eV": {"edge": {"r²SCAN, whole hole": -0.14, "r²SCAN, half a hole": -0.16, "LAK, whole hole": -0.23}, "mean energy": {"r²SCAN, whole hole": -0.42, "r²SCAN, half a hole": -0.58, "LAK, whole hole": -0.44}}, "run_times": ["r²SCAN ground state, with core levels and field gradients, in VASP, 2 runs (161 to 162 atoms): 611 to 1,143 s each on 16 vCPUs (AMD EPYC, Intel Xeon).", "r²SCAN single point with a core hole, and its absorption at that density, in VASP, 2 runs (161 to 162 atoms): 1,381 to 2,267 s each on 16 vCPUs (AMD EPYC, Intel Xeon).", "r²SCAN single point with half a core hole, and its absorption at that density, in VASP, 2 runs (161 to 162 atoms): 1,954 to 2,473 s each on 16 vCPUs (AMD EPYC, Intel Xeon).", "LAK single point with a core hole, and its absorption at that density, in VASP, 2 runs (161 to 162 atoms): 1,877 to 4,023 s each on 16 vCPUs (AMD EPYC, Intel Xeon).", "LAK ground state, with core levels and field gradients, in VASP, 2 runs (161 to 162 atoms): 929 to 1,307 s each on 16 vCPUs (AMD EPYC, Intel Xeon)."]}